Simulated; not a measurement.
{"material": "amorphous Si₀.₆Mg₀.₄O₁.₆ on GaN", "family": "amorphous insulators on GaN and silicon carbide", "design": {"channel": "GaN", "host": "Si", "guest": "Mg", "share": 0.4, "nitrogen": 0}, "what": "one cell of amorphous Si₀.₆Mg₀.₄O₁.₆", "formula": "Mg18O72Si27", "method": "Quenched from the melt with the learned potential PET-MAD, which also gave the vibrations, and relaxed with its cell in r²SCAN (our DFT code). The gap with vibrations is from one snapshot, so its difference from the gap at rest is noisy. A gap is at Γ. It passes over one filled level for every 20 anions, and up to as many empty ones that are spread over fewer than ten atoms. The optical permittivity is from r²SCAN in VASP.", "check_against_measurements": {"summary": "Barriers for holes were compared with 18 photoemission values from three groups, mostly of simple oxides on GaN. A change of insulator within one group's values was 0.63 eV off, against 1.03 eV for predicting no change, but among the metal oxides alone it was hardly better than predicting no change. Barriers for electrons failed the same check (1.6 eV off, no better than no change), and oxynitrides, the interface's own dipole and the other properties are unchecked.", "properties": {"barrier for holes": {"bar": "missed, with an error in a change of 0.63 eV, where 0.5 was allowed and predicting no change gives 1.03", "least_change_taken_as_resolved": "0.65 eV"}}, "failed": {"barrier for electrons": "an error in a change of 1.63 eV, against a bar of 0.50 and 1.60 for predicting no change"}}, "known_limit": "Against 12 measured cases on GaN and SiC, ten of this method's conduction edges were within about 0.8 eV, as often high as low. MgO's was about 3 eV too low, and that of an oxide of Al and Ti 1.5 eV too high. So a change in the barrier for electrons between insulators was no better than predicting none.", "caveats": ["By our own rule, a cell is partly crystallised if its cations' strongest Bragg peak is over half a perfect crystal's. Glassy ones have 0.15 to 0.4 of it, and some lie between.", "The hybrid's gaps of these glasses can miss those of real films by about 2 eV either way. Silica's is 9.9 eV against a measured 8.9 (Afanas'ev and Stesmans, 2000), and MgO's barriers on GaN are 2.3 eV for holes and 0.1 for electrons, against a measured 1.2 and 2.8 (Supardan and colleagues, 2019)."], "quench_ps": 13.8, "partly_crystallised": false, "density_g_cm3": 2.409, "optical_permittivity_zz": 2.277, "gap_ev": {"r2scan": 4.824, "hse06": 5.901, "dielectric_dependent_pbe0": 8.556, "dielectric_dependent_pbe0_with_vibrations": 8.356}, "cations": {"Mg": {"anions_around": 4.5, "median_bond_angstrom": 2.03}, "Si": {"anions_around": 4.0, "median_bond_angstrom": 1.625}}, "largest_force_left_ev_angstrom": 0.056, "structure_from_learned_potential": {"lattice_angstrom": [[11.734, 0.0, 0.0], [0.0, 11.734, 0.0], [0.0, 0.0, 11.734]], "sites_fractional": [["O", 0.6348, 0.4426, 0.6999], ["O", 0.6137, 0.4912, 0.2724], ["O", 0.3767, 0.8048, 0.7067], ["O", 0.3178, 0.7143, 0.1823], ["Mg", 0.3039, 0.0685, 0.6233], ["O", 0.5298, 0.4017, 0.5149], ["O", 0.1194, 0.1462, 0.9453], ["Mg", 0.4555, 0.1296, 0.0952], ["Si", 0.7252, 0.8926, 0.6882], ["Mg", 0.2094, 0.7039, 0.3021], ["O", 0.38, 0.7677, 0.978], ["Mg", 0.769, 0.562, 0.0372], ["Si", 0.9536, 0.0478, 0.4274], ["O", 0.6942, 0.2882, 0.2997], ["Mg", 0.7697, 0.1674, 0.7367], ["O", 0.0385, 0.2307, 0.1831], ["Mg", 0.1584, 0.2546, 0.0709], ["Si", 0.8492, 0.4598, 0.4336], ["Si", 0.1691, 0.3198, 0.6234], ["Mg", 0.5863, 0.542, 0.4508], ["O", 0.6214, 0.1659, 0.0286], ["O", 0.8638, 0.3249, 0.4709], ["O", 0.929, 0.332, 0.9428], ["O", 0.9745, 0.5121, 0.4677], ["Si", 0.4114, 0.0953, 0.3629], ["Si", 0.9275, 0.9468, 0.8294], ["O", 0.2857, 0.2531, 0.5955], ["O", 0.7793, 0.8163, 0.5814], ["O", 0.846, 0.4569, 0.2905], ["O", 0.4983, 0.2596, 0.692], ["O", 0.2646, 0.9629, 0.9457], ["Mg", 0.354, 0.2678, 0.768], ["O", 0.8949, 0.1253, 0.3276], ["Si", 0.2685, 0.5337, 0.5184], ["Si", 0.7746, 0.774, 0.2491], ["O", 0.1786, 0.6317, 0.4673], ["Si", 0.5852, 0.6226, 0.2339], ["Si", 0.3889, 0.9058, 0.9713], ["O", 0.213, 0.6644, 0.7417], ["O", 0.7593, 0.9741, 0.0618], ["O", 0.5382, 0.6738, 0.3487], ["O", 0.6721, 0.0422, 0.4375], ["O", 0.9178, 0.1225, 0.5401], ["O", 0.2381, 0.8633, 0.3426], ["O", 0.0353, 0.9118, 0.7564], ["Mg", 0.1537, 0.8249, 0.6972], ["Si", 0.2021, 0.9566, 0.4384], ["O", 0.0862, 0.0266, 0.4054], ["O", 0.5156, 0.6407, 0.1167], ["O", 0.4321, 0.6082, 0.8019], ["O", 0.2988, 0.0576, 0.4378], ["O", 0.3828, 0.1489, 0.2436], ["Si", 0.7182, 0.4024, 0.2374], ["Si", 0.2462, 0.0997, 0.9167], ["Si", 0.8669, 0.8015, 0.4793], ["O", 0.6784, 0.8669, 0.2802], ["Si", 0.409, 0.5014, 0.8878], ["O", 0.895, 0.9256, 0.43], ["O", 0.8129, 0.8748, 0.7917], ["O", 0.8197, 0.1749, 0.1243], ["O", 0.3226, 0.1815, 0.0018], ["Mg", 0.3953, 0.3168, 0.4748], ["Mg", 0.5775, 0.0979, 0.5791], ["O", 0.6312, 0.0702, 0.2205], ["Mg", 0.0016, 0.4968, 0.2016], ["O", 0.284, 0.1169, 0.7849], ["O", 0.9465, 0.8979, 0.9609], ["O", 0.4559, 0.001, 0.6438], ["O", 0.7283, 0.4126, 0.1018], ["O", 0.1912, 0.4607, 0.612], ["O", 0.9284, 0.5373, 0.0596], ["O", 0.8221, 0.7281, 0.3697], ["O", 0.7452, 0.5219, 0.487], ["O", 0.019, 0.5031, 0.8533], ["Si", 0.9398, 0.1421, 0.194], ["Si", 0.6221, 0.9835, 0.3271], ["Si", 0.4795, 0.8979, 0.7304], ["Si", 0.5873, 0.3364, 0.6214], ["O", 0.8975, 0.0843, 0.8255], ["O", 0.7166, 0.3019, 0.844], ["Mg", 0.7678, 0.2847, 0.0025], ["Si", 0.8886, 0.9249, 0.0796], ["O", 0.3532, 0.5508, 0.0062], ["Mg", 0.0124, 0.2099, 0.8374], ["O", 0.2032, 0.9239, 0.5714], ["Mg", 0.7378, 0.2, 0.4255], ["O", 0.4324, 0.9528, 0.0935], ["O", 0.0563, 0.6295, 0.296], ["O", 0.316, 0.4199, 0.8303], ["Mg", 0.3761, 0.8751, 0.2347], ["Si", 0.0409, 0.627, 0.4341], ["O", 0.4721, 0.9354, 0.8645], ["Mg", 0.8733, 0.4183, 0.8009], ["O", 0.6836, 0.2406, 0.5861], ["O", 0.107, 0.419, 0.0651], ["Si", 0.0019, 0.4492, 0.9804], ["O", 0.071, 0.2832, 0.5342], ["O", 0.8726, 0.813, 0.1614], ["O", 0.7134, 0.6662, 0.183], ["O", 0.5312, 0.4377, 0.9072], ["Si", 0.348, 0.67, 0.7121], ["O", 0.6003, 0.8341, 0.7086], ["O", 0.9878, 0.7346, 0.5052], ["O", 0.312, 0.4515, 0.4226], ["Si", 0.9399, 0.258, 0.5658], ["O", 0.481, 0.9679, 0.3409], ["Si", 0.3864, 0.6677, 0.0723], ["Mg", 0.1675, 0.4952, 0.7827], ["O", 0.478, 0.173, 0.4524], ["O", 0.9027, 0.2861, 0.6948], ["O", 0.7476, 0.5138, 0.8787], ["Si", 0.6503, 0.425, 0.8359], ["O", 0.3653, 0.6068, 0.5871], ["O", 0.7032, 0.0268, 0.6718], ["O", 0.129, 0.3097, 0.7526], ["O", 0.9669, 0.0132, 0.1513], ["Si", 0.7035, 0.0924, 0.1062]]}, "structure_after_r2scan": {"lattice_angstrom": [[11.75, 0.274, 0.303], [0.274, 11.647, -0.167], [0.303, -0.167, 11.839]], "sites_fractional": [["O", 0.6396, 0.4276, 0.7066], ["O", 0.6143, 0.5273, 0.2903], ["O", 0.3803, 0.8003, 0.7111], ["O", 0.319, 0.7097, 0.1717], ["Mg", 0.3059, 0.0644, 0.6205], ["O", 0.5243, 0.3976, 0.5328], ["O", 0.1127, 0.1448, 0.9444], ["Mg", 0.4436, 0.1302, 0.0961], ["Si", 0.7259, 0.8909, 0.6899], ["Mg", 0.2121, 0.7052, 0.2945], ["O", 0.398, 0.7641, 0.9728], ["Mg", 0.7545, 0.5634, 0.0356], ["Si", 0.9565, 0.0444, 0.4226], ["O", 0.683, 0.3215, 0.327], ["Mg", 0.7704, 0.164, 0.7378], ["O", 0.0348, 0.2331, 0.1845], ["Mg", 0.1522, 0.2555, 0.0674], ["Si", 0.8537, 0.4583, 0.433], ["Si", 0.1662, 0.32, 0.6249], ["Mg", 0.5944, 0.5197, 0.4605], ["O", 0.6109, 0.1674, 0.0565], ["O", 0.8695, 0.3237, 0.468], ["O", 0.9241, 0.3368, 0.9391], ["O", 0.9794, 0.5068, 0.4581], ["Si", 0.4134, 0.0997, 0.3622], ["Si", 0.9257, 0.9456, 0.8255], ["O", 0.2873, 0.2503, 0.6], ["O", 0.7789, 0.8207, 0.5743], ["O", 0.8463, 0.4623, 0.2911], ["O", 0.5013, 0.2465, 0.6967], ["O", 0.264, 0.9579, 0.9501], ["Mg", 0.3498, 0.2593, 0.7669], ["O", 0.8957, 0.1247, 0.3282], ["Si", 0.268, 0.532, 0.5169], ["Si", 0.7799, 0.7756, 0.2408], ["O", 0.1775, 0.6267, 0.4636], ["Si", 0.5778, 0.6441, 0.2212], ["Si", 0.3914, 0.9039, 0.975], ["O", 0.2151, 0.6664, 0.7448], ["O", 0.7599, 0.982, 0.0737], ["O", 0.5077, 0.7316, 0.3021], ["O", 0.6731, 0.0305, 0.4545], ["O", 0.9231, 0.1196, 0.5389], ["O", 0.2534, 0.8569, 0.3461], ["O", 0.0384, 0.9123, 0.7519], ["Mg", 0.167, 0.8297, 0.6972], ["Si", 0.2097, 0.9561, 0.4376], ["O", 0.0906, 0.0196, 0.4009], ["O", 0.5222, 0.6204, 0.0999], ["O", 0.4329, 0.5939, 0.7891], ["O", 0.2999, 0.0597, 0.4356], ["O", 0.3874, 0.1634, 0.2507], ["Si", 0.7151, 0.4219, 0.2492], ["Si", 0.2419, 0.0937, 0.9173], ["Si", 0.8654, 0.802, 0.4679], ["O", 0.6871, 0.8756, 0.2751], ["Si", 0.4035, 0.4943, 0.879], ["O", 0.8983, 0.9237, 0.4186], ["O", 0.8173, 0.8716, 0.7855], ["O", 0.8192, 0.1851, 0.1308], ["O", 0.3121, 0.1769, 0.0025], ["Mg", 0.3989, 0.3141, 0.4796], ["Mg", 0.5765, 0.0948, 0.5898], ["O", 0.6615, 0.0932, 0.2565], ["Mg", 0.998, 0.5034, 0.1941], ["O", 0.2814, 0.1098, 0.7855], ["O", 0.9421, 0.8981, 0.9542], ["O", 0.4571, 0.9925, 0.6437], ["O", 0.7183, 0.4196, 0.1144], ["O", 0.1897, 0.4612, 0.6117], ["O", 0.9142, 0.5408, 0.0612], ["O", 0.8221, 0.7275, 0.3594], ["O", 0.7494, 0.5261, 0.4943], ["O", 0.0127, 0.51, 0.8548], ["Si", 0.9393, 0.1447, 0.194], ["Si", 0.629, 0.9879, 0.3381], ["Si", 0.4805, 0.8939, 0.7326], ["Si", 0.5876, 0.3267, 0.6284], ["O", 0.894, 0.0847, 0.8253], ["O", 0.7092, 0.2856, 0.8567], ["Mg", 0.7688, 0.2904, 0.0086], ["Si", 0.8901, 0.9268, 0.0779], ["O", 0.3466, 0.552, 0.9963], ["Mg", 0.0097, 0.2065, 0.8367], ["O", 0.2092, 0.9274, 0.57], ["Mg", 0.7272, 0.1947, 0.4162], ["O", 0.4306, 0.9512, 0.0959], ["O", 0.0645, 0.6253, 0.2903], ["O", 0.3103, 0.4162, 0.8254], ["Mg", 0.4036, 0.8541, 0.2439], ["Si", 0.0441, 0.6209, 0.4267], ["O", 0.4705, 0.9385, 0.8648], ["Mg", 0.8784, 0.425, 0.797], ["O", 0.6872, 0.2331, 0.5818], ["O", 0.0975, 0.42, 0.0576], ["Si", 0.9932, 0.4527, 0.9779], ["O", 0.0734, 0.2808, 0.537], ["O", 0.8806, 0.812, 0.1542], ["O", 0.71, 0.6776, 0.1725], ["O", 0.5223, 0.427, 0.9056], ["Si", 0.35, 0.6658, 0.7096], ["O", 0.6051, 0.8282, 0.7124], ["O", 0.9834, 0.7312, 0.4952], ["O", 0.321, 0.4466, 0.422], ["Si", 0.9401, 0.2568, 0.5631], ["O", 0.4897, 0.9754, 0.3338], ["Si", 0.3924, 0.6621, 0.0625], ["Mg", 0.1642, 0.5018, 0.7842], ["O", 0.4803, 0.1679, 0.4556], ["O", 0.8968, 0.2874, 0.6922], ["O", 0.7387, 0.5022, 0.8826], ["Si", 0.6476, 0.4111, 0.8408], ["O", 0.3622, 0.6073, 0.5804], ["O", 0.6973, 0.0262, 0.6845], ["O", 0.1199, 0.3128, 0.7529], ["O", 0.9685, 0.0146, 0.1444], ["Si", 0.7041, 0.1033, 0.1255]]}, "run_times": ["r²SCAN and HSE06 on the channel's crystal in our DFT code (4 atoms): 11 s on 16 vCPUs (Intel Xeon).", "melt, quench and vibrations of the glass with PET-MAD, 6 runs (117 atoms): 1,470 to 2,475 s each on 4 vCPUs (AMD EPYC, Intel Xeon).", "r²SCAN relaxation of the glass in our DFT code, 6 runs (117 atoms): 83 to 596 s each on 16 vCPUs (AMD EPYC, Intel Xeon).", "levels of the glass in our DFT code, once with HSE06 and twice with dielectric-dependent PBE0, 6 runs (117 atoms): 192 to 571 s each on 16 vCPUs (AMD EPYC, Intel Xeon).", "melt and quench of the insulator on the channel with PET-MAD, 10 runs (307 atoms): 1,361 to 2,527 s each on 16 vCPUs (AMD EPYC, Intel Xeon).", "r²SCAN relaxation of the stack in our DFT code, 10 runs (397 atoms): 345 to 885 s each on 16 vCPUs (AMD EPYC, Intel Xeon)."]}